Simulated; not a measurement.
{"series": "recombinative desorption, as the crystal changes (reaction: H* + H* → H₂(g); face: (001)-2×1; cover of the other sites: H; strain: that of growth on Si; at neighbouring atoms of two dimers in one row (Si–H and Si–H))", "what_changes": "the crystal", "about": "These values are gathered from the members' own records, and the series may have further members that aren't given here. A pair of members is compared in the methods that have both. The methods disagree on it if two put it in opposite orders, each by more than any stated margin, and it's otherwise too close to tell if one is within that margin. Signs are counted likewise. A percentage is null where the mean size is within the margin. Agreement between methods doesn't show that they're right.", "quantities": [{"quantity": "the barrier from the lowest earlier minimum on the surface to the saddle, in eV", "methods_and_checks": ["Plane-wave PAW DFT on slabs in the DFT code, with no zero-point terms. A learned potential proposed the structures, r²SCAN+rVV10 converged them, and any other method is a single point on those. This sort of step missed our check against measurements. Against 6 measured barriers to the desorption of H₂ from Si, Ge and diamond, and of HCl and HBr from Ge, with zero-point terms added and the lowest of our mechanisms for each, r²SCAN+rVV10 was off by 0.33 eV on average (15% of their mean size), and too high in 4. On the same structures the error was 0.34 eV (15%) in HSE06-D3(BJ), 0.43 eV (19%) in rev-vdW-DF2, 0.49 eV (21%) in RPBE. Of 8 differences over 0.3 eV between those cases, r²SCAN+rVV10 had the right sign in 8, and was off by 0.63 eV (39%) on average. Most of the references rest on desorption peaks with an assumed prefactor, and are uncertain by about 15%. The largest misses, on diamond, are each for one mechanism. RPBE has no dispersion term, so can put a state that dispersion binds, as it does a large adsorbed molecule, far too high. The methods' agreement is therefore also counted without it."], "members": [{"member": "Si", "r²SCAN+rVV10": 2.33, "HSE06-D3(BJ)": 2.31, "rev-vdW-DF2": 2.08, "RPBE": 2.13, "ωB97M-V": 2.84}, {"member": "Si₀.₅Ge₀.₅", "r²SCAN+rVV10": 2.37, "HSE06-D3(BJ)": 2.35, "rev-vdW-DF2": 2.13, "RPBE": 2.17}, {"member": "Si₀.₇₅Ge₀.₂₅", "r²SCAN+rVV10": 2.35, "HSE06-D3(BJ)": 2.32, "rev-vdW-DF2": 2.1, "RPBE": 2.14, "ωB97M-V": 2.83}], "agreement": {"margin": 0.03, "all methods but RPBE": {"on_each_member's_sign": {"agree": 3, "disagree": 0}, "on_each_pair's_order": {"agree": 1, "disagree": 0, "too_close_to_tell": 2}}, "all methods": {"on_each_member's_sign": {"agree": 3, "disagree": 0}, "on_each_pair's_order": {"agree": 1, "disagree": 0, "too_close_to_tell": 2}}, "HSE06-D3(BJ) against r²SCAN+rVV10": {"on_each_member's_sign": {"agree": 3, "disagree": 0}, "on_each_pair's_order": {"agree": 1, "disagree": 0, "too_close_to_tell": 2}, "mean_difference": -0.0233, "mean_absolute_difference_as_percent_of_the_mean_size": 1.0, "mean_absolute_difference_in_changes_between_members_as_percent_of_their_mean_size": null}, "rev-vdW-DF2 against r²SCAN+rVV10": {"on_each_member's_sign": {"agree": 3, "disagree": 0}, "on_each_pair's_order": {"agree": 1, "disagree": 0, "too_close_to_tell": 2}, "mean_difference": -0.247, "mean_absolute_difference_as_percent_of_the_mean_size": 10.5, "mean_absolute_difference_in_changes_between_members_as_percent_of_their_mean_size": null}, "ωB97M-V against r²SCAN+rVV10": {"on_each_member's_sign": {"agree": 2, "disagree": 0}, "on_each_pair's_order": {"agree": 0, "disagree": 0, "too_close_to_tell": 1}, "mean_difference": 0.495, "mean_absolute_difference_as_percent_of_the_mean_size": 21.2, "mean_absolute_difference_in_changes_between_members_as_percent_of_their_mean_size": null}, "RPBE against r²SCAN+rVV10": {"on_each_member's_sign": {"agree": 3, "disagree": 0}, "on_each_pair's_order": {"agree": 1, "disagree": 0, "too_close_to_tell": 2}, "mean_difference": -0.203, "mean_absolute_difference_as_percent_of_the_mean_size": 8.7, "mean_absolute_difference_in_changes_between_members_as_percent_of_their_mean_size": null}}}, {"quantity": "the largest rise on the whole way from the reactants to the products, any desorption included, in eV", "methods_and_checks": ["Plane-wave PAW DFT on slabs in the DFT code, with no zero-point terms. A learned potential proposed the structures, r²SCAN+rVV10 converged them, and any other method is a single point on those. This sort of step missed our check against measurements. Against 6 measured barriers to the desorption of H₂ from Si, Ge and diamond, and of HCl and HBr from Ge, with zero-point terms added and the lowest of our mechanisms for each, r²SCAN+rVV10 was off by 0.33 eV on average (15% of their mean size), and too high in 4. On the same structures the error was 0.34 eV (15%) in HSE06-D3(BJ), 0.43 eV (19%) in rev-vdW-DF2, 0.49 eV (21%) in RPBE. Of 8 differences over 0.3 eV between those cases, r²SCAN+rVV10 had the right sign in 8, and was off by 0.63 eV (39%) on average. Most of the references rest on desorption peaks with an assumed prefactor, and are uncertain by about 15%. The largest misses, on diamond, are each for one mechanism. RPBE has no dispersion term, so can put a state that dispersion binds, as it does a large adsorbed molecule, far too high. The methods' agreement is therefore also counted without it."], "members": [{"member": "Si", "r²SCAN+rVV10": 2.33, "HSE06-D3(BJ)": 2.33, "rev-vdW-DF2": 2.24, "RPBE": 2.13, "ωB97M-V": 2.84}, {"member": "Si₀.₅Ge₀.₅", "r²SCAN+rVV10": 2.37, "HSE06-D3(BJ)": 2.39, "rev-vdW-DF2": 2.29, "RPBE": 2.17}, {"member": "Si₀.₇₅Ge₀.₂₅", "r²SCAN+rVV10": 2.35, "HSE06-D3(BJ)": 2.37, "rev-vdW-DF2": 2.27, "RPBE": 2.14, "ωB97M-V": 2.83}], "agreement": {"margin": 0.03, "all methods but RPBE": {"on_each_member's_sign": {"agree": 3, "disagree": 0}, "on_each_pair's_order": {"agree": 1, "disagree": 0, "too_close_to_tell": 2}}, "all methods": {"on_each_member's_sign": {"agree": 3, "disagree": 0}, "on_each_pair's_order": {"agree": 1, "disagree": 0, "too_close_to_tell": 2}}, "HSE06-D3(BJ) against r²SCAN+rVV10": {"on_each_member's_sign": {"agree": 3, "disagree": 0}, "on_each_pair's_order": {"agree": 1, "disagree": 0, "too_close_to_tell": 2}, "mean_difference": 0.0133, "mean_absolute_difference_as_percent_of_the_mean_size": 0.6, "mean_absolute_difference_in_changes_between_members_as_percent_of_their_mean_size": null}, "rev-vdW-DF2 against r²SCAN+rVV10": {"on_each_member's_sign": {"agree": 3, "disagree": 0}, "on_each_pair's_order": {"agree": 1, "disagree": 0, "too_close_to_tell": 2}, "mean_difference": -0.0833, "mean_absolute_difference_as_percent_of_the_mean_size": 3.5, "mean_absolute_difference_in_changes_between_members_as_percent_of_their_mean_size": null}, "ωB97M-V against r²SCAN+rVV10": {"on_each_member's_sign": {"agree": 2, "disagree": 0}, "on_each_pair's_order": {"agree": 0, "disagree": 0, "too_close_to_tell": 1}, "mean_difference": 0.495, "mean_absolute_difference_as_percent_of_the_mean_size": 21.2, "mean_absolute_difference_in_changes_between_members_as_percent_of_their_mean_size": null}, "RPBE against r²SCAN+rVV10": {"on_each_member's_sign": {"agree": 3, "disagree": 0}, "on_each_pair's_order": {"agree": 1, "disagree": 0, "too_close_to_tell": 2}, "mean_difference": -0.203, "mean_absolute_difference_as_percent_of_the_mean_size": 8.7, "mean_absolute_difference_in_changes_between_members_as_percent_of_their_mean_size": null}}}, {"quantity": "the reaction energy, in eV", "methods_and_checks": ["Plane-wave PAW DFT on slabs in the DFT code, with no zero-point terms. A learned potential proposed the structures, r²SCAN+rVV10 converged them, and any other method is a single point on those. This sort of step missed our check against measurements. Against 6 measured barriers to the desorption of H₂ from Si, Ge and diamond, and of HCl and HBr from Ge, with zero-point terms added and the lowest of our mechanisms for each, r²SCAN+rVV10 was off by 0.33 eV on average (15% of their mean size), and too high in 4. On the same structures the error was 0.34 eV (15%) in HSE06-D3(BJ), 0.43 eV (19%) in rev-vdW-DF2, 0.49 eV (21%) in RPBE. Of 8 differences over 0.3 eV between those cases, r²SCAN+rVV10 had the right sign in 8, and was off by 0.63 eV (39%) on average. Most of the references rest on desorption peaks with an assumed prefactor, and are uncertain by about 15%. The largest misses, on diamond, are each for one mechanism. RPBE has no dispersion term, so can put a state that dispersion binds, as it does a large adsorbed molecule, far too high. The methods' agreement is therefore also counted without it."], "members": [{"member": "Si", "r²SCAN+rVV10": 2.31, "HSE06-D3(BJ)": 2.33, "rev-vdW-DF2": 2.24, "RPBE": 2.09, "ωB97M-V": 2.71}, {"member": "Si₀.₅Ge₀.₅", "r²SCAN+rVV10": 2.37, "HSE06-D3(BJ)": 2.39, "rev-vdW-DF2": 2.29, "RPBE": 2.14}, {"member": "Si₀.₇₅Ge₀.₂₅", "r²SCAN+rVV10": 2.34, "HSE06-D3(BJ)": 2.37, "rev-vdW-DF2": 2.27, "RPBE": 2.12, "ωB97M-V": 2.75}], "agreement": {"margin": 0.03, "all methods but RPBE": {"on_each_member's_sign": {"agree": 3, "disagree": 0}, "on_each_pair's_order": {"agree": 1, "disagree": 0, "too_close_to_tell": 2}}, "all methods": {"on_each_member's_sign": {"agree": 3, "disagree": 0}, "on_each_pair's_order": {"agree": 1, "disagree": 0, "too_close_to_tell": 2}}, "HSE06-D3(BJ) against r²SCAN+rVV10": {"on_each_member's_sign": {"agree": 3, "disagree": 0}, "on_each_pair's_order": {"agree": 1, "disagree": 0, "too_close_to_tell": 2}, "mean_difference": 0.0233, "mean_absolute_difference_as_percent_of_the_mean_size": 1.0, "mean_absolute_difference_in_changes_between_members_as_percent_of_their_mean_size": 16.7}, "rev-vdW-DF2 against r²SCAN+rVV10": {"on_each_member's_sign": {"agree": 3, "disagree": 0}, "on_each_pair's_order": {"agree": 1, "disagree": 0, "too_close_to_tell": 2}, "mean_difference": -0.0733, "mean_absolute_difference_as_percent_of_the_mean_size": 3.1, "mean_absolute_difference_in_changes_between_members_as_percent_of_their_mean_size": 16.7}, "ωB97M-V against r²SCAN+rVV10": {"on_each_member's_sign": {"agree": 2, "disagree": 0}, "on_each_pair's_order": {"agree": 0, "disagree": 0, "too_close_to_tell": 1}, "mean_difference": 0.405, "mean_absolute_difference_as_percent_of_the_mean_size": 17.4, "mean_absolute_difference_in_changes_between_members_as_percent_of_their_mean_size": null}, "RPBE against r²SCAN+rVV10": {"on_each_member's_sign": {"agree": 3, "disagree": 0}, "on_each_pair's_order": {"agree": 1, "disagree": 0, "too_close_to_tell": 2}, "mean_difference": -0.223, "mean_absolute_difference_as_percent_of_the_mean_size": 9.5, "mean_absolute_difference_in_changes_between_members_as_percent_of_their_mean_size": 16.7}}}]}